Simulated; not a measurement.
{"formula": "Pt9Cu2Zn", "space_group": "P4/mmm", "property": "Bader charges", "method": {"name": "r²SCAN, with Bader's analysis of the density", "program": "our DFT code", "known_error": "In our tests on over 100 crystals, our DFT code's and VASP's mean charges of an element differed by 0.01 e in the median, and by about 0.3 e at most, in perchlorates, where our DFT code's match a calculation with all the electrons."}, "notes": ["Sites are numbered by element in the order of the structure's list, and are given only where an element's atoms differ by 0.05 e or more.", "A Bader charge is not an oxidation state: in a salt it's usually smaller, and in an alloy it also counts how the atoms share the space.", "Our own script averages the atoms' charges, and gives any maximum of the density on a bond between two like atoms of a non-metal or metalloid to those atoms.", "Electrons between the atoms, as in an electride, count as an atom's unless the density has a maximum there.", "The values leave out spin–orbit coupling."], "structure": {"cell": {"a": 3.874, "c": 11.622}, "sites": [["Pt", "1a", 0, 0, 0], ["Pt", "2e", 0, 0.5, 0.5], ["Pt", "2g", 0, 0, 0.3339], ["Pt", "4i", 0, 0.5, 0.1682], ["Cu", "2h", 0.5, 0.5, 0.3348], ["Zn", "1c", 0.5, 0.5, 0]], "relaxed_in": "r²SCAN", "starting_structure": "a calculated one from the Alexandria database"}, "values": {"mean_charges_e": {"Pt": -0.21, "Cu": 0.51, "Zn": 0.83}, "charges_of_unlike_sites_e": {"Pt1": -0.27, "Pt2": -0.18, "Pt3": -0.17, "Pt4": -0.22}, "mean_basin_volumes_Å3": {"Pt": 16.1, "Cu": 9.9, "Zn": 9.6}}, "ground_state": {"method": "r²SCAN", "program": "our DFT code", "energy_above_hull_meV_per_atom": 0, "magnetic_order": "none"}, "run_times": {"this_property": ["Our DFT code, r²SCAN single point with Bader charges (12 atoms, 486 k-points): 37 s on 4 vCPUs (Intel Xeon)."]}}